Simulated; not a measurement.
{"material": "amorphous Dy₀.₆In₀.₄O₁.₅ on 4H-SiC", "family": "amorphous insulators on GaN and silicon carbide", "design": {"channel": "4H-SiC", "host": "Dy", "guest": "In", "share": 0.4, "nitrogen": 0}, "what": "one cell of amorphous Dy₀.₆In₀.₄O₁.₅", "formula": "Dy25In17O63", "method": "Quenched from the melt with the learned potential PET-MAD, which also gave the vibrations, and relaxed with its cell in r²SCAN (our DFT code). The gap with vibrations is from one snapshot, so its difference from the gap at rest is noisy. A gap is at Γ. It passes over one filled level for every 20 anions, and up to as many empty ones that are spread over fewer than ten atoms. The optical permittivity is from r²SCAN in VASP.", "check_against_measurements": {"summary": "Barriers for holes were compared with 18 photoemission values from three groups, mostly of simple oxides on GaN. A change of insulator within one group's values was 0.63 eV off, against 1.03 eV for predicting no change, but among the metal oxides alone it was hardly better than predicting no change. Barriers for electrons failed the same check (1.6 eV off, no better than no change), and oxynitrides, the interface's own dipole and the other properties are unchecked.", "properties": {"barrier for holes": {"bar": "missed, with an error in a change of 0.63 eV, where 0.5 was allowed and predicting no change gives 1.03", "least_change_taken_as_resolved": "0.65 eV"}}, "failed": {"barrier for electrons": "an error in a change of 1.63 eV, against a bar of 0.50 and 1.60 for predicting no change"}}, "known_limit": "Against 12 measured cases on GaN and SiC, ten of this method's conduction edges were within about 0.8 eV, as often high as low. MgO's was about 3 eV too low, and that of an oxide of Al and Ti 1.5 eV too high. So a change in the barrier for electrons between insulators was no better than predicting none. Where our DFT code holds a lanthanide's 4f shell in the core, it uses pslibrary's PAW files with an added f projector. That projector was set by agreement with VASP, so a repeat in VASP isn't wholly independent.", "caveats": ["The learned potential treated Dy as Y. DFT has Dy with its 4f shell in the core, so the edges leave out any 4f levels.", "By our own rule, a cell is partly crystallised if its cations' strongest Bragg peak is over half a perfect crystal's. Glassy ones have 0.15 to 0.4 of it, and some lie between.", "The hybrid's gaps of these glasses can miss those of real films by about 2 eV either way. Silica's is 9.9 eV against a measured 8.9 (Afanas'ev and Stesmans, 2000), and MgO's barriers on GaN are 2.3 eV for holes and 0.1 for electrons, against a measured 1.2 and 2.8 (Supardan and colleagues, 2019)."], "quench_ps": 13.8, "partly_crystallised": false, "density_g_cm3": 7.709, "optical_permittivity_zz": 4.036, "gap_ev": {"r2scan": 2.404, "hse06": 3.351, "dielectric_dependent_pbe0": 4.062, "dielectric_dependent_pbe0_with_vibrations": 3.92}, "cations": {"Dy": {"anions_around": 6.28, "median_bond_angstrom": 2.281}, "In": {"anions_around": 5.294, "median_bond_angstrom": 2.163}}, "largest_force_left_ev_angstrom": 0.022, "structure_from_learned_potential": {"lattice_angstrom": [[11.502, 0.0, 0.0], [0.0, 11.502, 0.0], [0.0, 0.0, 11.502]], "sites_fractional": [["O", 0.5563, 0.1225, 0.3559], ["Dy", 0.1801, 0.2153, 0.3754], ["Dy", 0.4094, 0.9819, 0.3906], ["In", 0.5564, 0.7322, 0.4788], ["Dy", 0.1692, 0.5621, 0.8769], ["O", 0.6269, 0.1747, 0.1157], ["O", 0.7038, 0.9911, 0.8796], ["Dy", 0.4512, 0.2146, 0.2093], ["O", 0.8473, 0.708, 0.0919], ["O", 0.1588, 0.3595, 0.9646], ["Dy", 0.9172, 0.0846, 0.7953], ["O", 0.9102, 0.1858, 0.6253], ["O", 0.6038, 0.8662, 0.6248], ["Dy", 0.5324, 0.0741, 0.9691], ["O", 0.083, 0.9388, 0.1895], ["O", 0.4801, 0.697, 0.8106], ["O", 0.3078, 0.0982, 0.2769], ["O", 0.9129, 0.5423, 0.5497], ["O", 0.0354, 0.4124, 0.7319], ["Dy", 0.0389, 0.5364, 0.3944], ["O", 0.5628, 0.6696, 0.0389], ["O", 0.2429, 0.8684, 0.7157], ["Dy", 0.6812, 0.3307, 0.7364], ["O", 0.0841, 0.3631, 0.4807], ["O", 0.9884, 0.5467, 0.9385], ["O", 0.5432, 0.8563, 0.3571], ["O", 0.0657, 0.7045, 0.7546], ["In", 0.7206, 0.2855, 0.0088], ["O", 0.8116, 0.1892, 0.3704], ["O", 0.716, 0.8892, 0.1445], ["O", 0.8672, 0.127, 0.1427], ["Dy", 0.9683, 0.3533, 0.9112], ["In", 0.8111, 0.7712, 0.2712], ["In", 0.3871, 0.6906, 0.9726], ["O", 0.8144, 0.2415, 0.8509], ["O", 0.9782, 0.7104, 0.3146], ["O", 0.6728, 0.6405, 0.2722], ["O", 0.3157, 0.2755, 0.7822], ["In", 0.9118, 0.2841, 0.2334], ["O", 0.1901, 0.9962, 0.9831], ["Dy", 0.2075, 0.1714, 0.904], ["In", 0.9309, 0.3567, 0.5818], ["O", 0.7453, 0.3695, 0.5502], ["O", 0.5978, 0.3889, 0.3355], ["O", 0.0181, 0.1695, 0.941], ["O", 0.3695, 0.0, 0.5692], ["In", 0.0084, 0.0402, 0.0677], ["Dy", 0.6425, 0.5871, 0.8784], ["O", 0.4724, 0.0332, 0.7859], ["In", 0.1254, 0.8702, 0.8544], ["Dy", 0.4099, 0.1752, 0.6514], ["Dy", 0.4377, 0.3616, 0.9318], ["O", 0.0818, 0.855, 0.5339], ["O", 0.9562, 0.9253, 0.9234], ["Dy", 0.4272, 0.8589, 0.7104], ["In", 0.0566, 0.8838, 0.3576], ["O", 0.4321, 0.5903, 0.2881], ["Dy", 0.9451, 0.5587, 0.1244], ["O", 0.4365, 0.3857, 0.1261], ["O", 0.104, 0.0536, 0.7559], ["Dy", 0.1933, 0.7148, 0.6051], ["In", 0.7768, 0.8047, 0.629], ["O", 0.7806, 0.7262, 0.7967], ["O", 0.4758, 0.9785, 0.1299], ["O", 0.3274, 0.5207, 0.9776], ["In", 0.5649, 0.5151, 0.1708], ["Dy", 0.2753, 0.9511, 0.1463], ["O", 0.8234, 0.9769, 0.6433], ["O", 0.5614, 0.5565, 0.5204], ["Dy", 0.2092, 0.3702, 0.6363], ["O", 0.2395, 0.1894, 0.5635], ["O", 0.2585, 0.862, 0.3344], ["Dy", 0.2335, 0.401, 0.1386], ["Dy", 0.2649, 0.679, 0.2797], ["In", 0.438, 0.5555, 0.6647], ["Dy", 0.5442, 0.8005, 0.1777], ["Dy", 0.7202, 0.0533, 0.2418], ["Dy", 0.7963, 0.8392, 0.9665], ["O", 0.6061, 0.1782, 0.6169], ["O", 0.7474, 0.7187, 0.4782], ["O", 0.6312, 0.4463, 0.0136], ["In", 0.1731, 0.0088, 0.5944], ["Dy", 0.9207, 0.5875, 0.7463], ["O", 0.3968, 0.3842, 0.5712], ["O", 0.8841, 0.4582, 0.3018], ["In", 0.6476, 0.0259, 0.7102], ["O", 0.3719, 0.1861, 0.0189], ["O", 0.2164, 0.7365, 0.9362], ["O", 0.5368, 0.4584, 0.7824], ["O", 0.8527, 0.9378, 0.3561], ["Dy", 0.7401, 0.526, 0.4281], ["O", 0.2014, 0.6088, 0.4461], ["O", 0.3208, 0.3361, 0.3172], ["O", 0.5814, 0.2402, 0.88], ["O", 0.0681, 0.064, 0.436], ["In", 0.8941, 0.0654, 0.4878], ["O", 0.869, 0.3754, 0.077], ["O", 0.0913, 0.2841, 0.2205], ["In", 0.6538, 0.2482, 0.4463], ["In", 0.434, 0.4502, 0.4066], ["O", 0.1323, 0.5499, 0.2012], ["O", 0.3962, 0.722, 0.5746], ["O", 0.3552, 0.7727, 0.1336], ["O", 0.2585, 0.5468, 0.7051], ["O", 0.7827, 0.4737, 0.8061]]}, "structure_after_r2scan": {"lattice_angstrom": [[11.518, 0.006, 0.038], [0.006, 11.536, -0.01], [0.038, -0.01, 11.385]], "sites_fractional": [["O", 0.5542, 0.1241, 0.3566], ["Dy", 0.1783, 0.2137, 0.3735], ["Dy", 0.4093, 0.9825, 0.3896], ["In", 0.5572, 0.7328, 0.4779], ["Dy", 0.1693, 0.559, 0.8773], ["O", 0.626, 0.1749, 0.116], ["O", 0.7006, 0.9898, 0.8817], ["Dy", 0.4489, 0.2135, 0.2086], ["O", 0.8473, 0.7085, 0.0917], ["O", 0.1583, 0.3598, 0.9645], ["Dy", 0.9196, 0.0859, 0.7951], ["O", 0.9081, 0.1872, 0.6256], ["O", 0.6048, 0.8674, 0.6241], ["Dy", 0.5327, 0.0743, 0.9691], ["O", 0.0825, 0.936, 0.1887], ["O", 0.4809, 0.696, 0.809], ["O", 0.3056, 0.0976, 0.2759], ["O", 0.9136, 0.543, 0.5503], ["O", 0.037, 0.4136, 0.732], ["Dy", 0.0394, 0.5366, 0.3947], ["O", 0.5634, 0.6683, 0.0382], ["O", 0.2429, 0.8694, 0.7183], ["Dy", 0.6821, 0.3302, 0.7363], ["O", 0.0846, 0.3625, 0.4789], ["O", 0.9882, 0.5457, 0.939], ["O", 0.5445, 0.8579, 0.3566], ["O", 0.0686, 0.7024, 0.7564], ["In", 0.7198, 0.2862, 0.0096], ["O", 0.8095, 0.1879, 0.3704], ["O", 0.7166, 0.8899, 0.1434], ["O", 0.8658, 0.1264, 0.1445], ["Dy", 0.9673, 0.3536, 0.911], ["In", 0.8097, 0.7711, 0.2726], ["In", 0.3876, 0.6881, 0.9726], ["O", 0.814, 0.24, 0.8512], ["O", 0.9768, 0.7087, 0.3153], ["O", 0.6704, 0.6413, 0.2731], ["O", 0.3153, 0.2762, 0.7812], ["In", 0.9113, 0.2841, 0.2333], ["O", 0.1893, 0.9959, 0.9829], ["Dy", 0.2067, 0.1722, 0.9044], ["In", 0.9314, 0.3573, 0.5818], ["O", 0.7454, 0.371, 0.5496], ["O", 0.598, 0.3911, 0.3348], ["O", 0.0177, 0.1708, 0.9436], ["O", 0.3698, 0.9996, 0.5699], ["In", 0.0073, 0.0401, 0.0692], ["Dy", 0.644, 0.586, 0.8775], ["O", 0.4717, 0.0344, 0.7857], ["In", 0.1256, 0.8667, 0.8583], ["Dy", 0.4113, 0.1754, 0.6508], ["Dy", 0.437, 0.3606, 0.9308], ["O", 0.083, 0.8543, 0.5355], ["O", 0.9552, 0.9258, 0.9225], ["Dy", 0.4275, 0.8599, 0.7114], ["In", 0.0541, 0.8829, 0.3586], ["O", 0.4284, 0.5881, 0.2858], ["Dy", 0.9447, 0.5594, 0.1258], ["O", 0.4373, 0.3846, 0.1261], ["O", 0.106, 0.0609, 0.7554], ["Dy", 0.1957, 0.7154, 0.6056], ["In", 0.7774, 0.8061, 0.6283], ["O", 0.7814, 0.724, 0.7955], ["O", 0.4764, 0.9802, 0.1331], ["O", 0.3272, 0.5197, 0.9797], ["In", 0.5646, 0.5155, 0.1708], ["Dy", 0.2758, 0.9506, 0.1463], ["O", 0.8248, 0.9771, 0.6454], ["O", 0.5605, 0.5578, 0.5198], ["Dy", 0.2108, 0.3691, 0.6345], ["O", 0.2424, 0.1898, 0.5602], ["O", 0.2587, 0.8621, 0.334], ["Dy", 0.234, 0.4019, 0.139], ["Dy", 0.2641, 0.6797, 0.2775], ["In", 0.439, 0.5564, 0.6652], ["Dy", 0.546, 0.8025, 0.1761], ["Dy", 0.7173, 0.0534, 0.2423], ["Dy", 0.7961, 0.8389, 0.9643], ["O", 0.6076, 0.1788, 0.6164], ["O", 0.748, 0.718, 0.478], ["O", 0.6308, 0.446, 0.0122], ["In", 0.1743, 0.0095, 0.5943], ["Dy", 0.9218, 0.5875, 0.7471], ["O", 0.3993, 0.3821, 0.5714], ["O", 0.8843, 0.4574, 0.303], ["In", 0.648, 0.027, 0.7102], ["O", 0.371, 0.186, 0.0186], ["O", 0.216, 0.7329, 0.9398], ["O", 0.5388, 0.458, 0.7821], ["O", 0.8518, 0.9373, 0.3573], ["Dy", 0.7408, 0.5268, 0.4281], ["O", 0.2032, 0.6072, 0.446], ["O", 0.3191, 0.3347, 0.3169], ["O", 0.5802, 0.2395, 0.8788], ["O", 0.0669, 0.0634, 0.4361], ["In", 0.8932, 0.0665, 0.4878], ["O", 0.8671, 0.3769, 0.0779], ["O", 0.0906, 0.2841, 0.218], ["In", 0.653, 0.2504, 0.4456], ["In", 0.4327, 0.4497, 0.4056], ["O", 0.1322, 0.55, 0.2013], ["O", 0.396, 0.7249, 0.5736], ["O", 0.358, 0.7747, 0.1328], ["O", 0.2605, 0.546, 0.7047], ["O", 0.7851, 0.4719, 0.8068]]}, "run_times": ["r²SCAN and HSE06 on the channel's crystal in our DFT code (8 atoms): 8 s on 16 vCPUs (Intel Xeon).", "melt, quench and vibrations of the glass with PET-MAD, 6 runs (105 atoms): 1,919 to 2,367 s each on 4 vCPUs (AMD EPYC).", "r²SCAN relaxation of the glass in our DFT code, 6 runs (105 atoms): 134 to 602 s each on 16 vCPUs (AMD EPYC, Intel Xeon).", "levels of the glass in our DFT code, once with HSE06 and twice with dielectric-dependent PBE0, 6 runs (105 atoms): 254 to 641 s each on 16 vCPUs (AMD EPYC, Intel Xeon).", "melt and quench of the insulator on the channel with PET-MAD, 10 runs (280 atoms): 1,009 to 1,487 s each on 16 vCPUs (AMD EPYC).", "r²SCAN relaxation of the stack in our DFT code, 10 runs (376 atoms): 245 to 602 s each on 16 vCPUs (AMD EPYC, Intel Xeon)."]}